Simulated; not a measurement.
{"formula": "Ba2Sb2O2Se3", "space_group": "C2/m", "property": "Seebeck coefficient against doping and temperature", "of": {"carriers": "holes"}, "method": {"name": "Boltzmann equation at a constant relaxation time, on r²SCAN's bands with spin–orbit coupling and without rVV10", "program": "The DFT code and BoltzTraP2 26.3.1", "known_error": "In our only tests with gaps over 1 eV in r²SCAN, on three oxides and TiCoSb, whose gaps reach 2.2 eV, it fell short of all 14 measured coefficients, typically by a third. Our checks add no k-points between the lines that a note describes, so a value can occasionally be off by several times what they show, above all where many bands cross near an edge, as in a supercell."}, "notes": ["Each mass is that of one parabolic band with as many holes and the same conductivity or Seebeck coefficient. Those are of the holes alone, and count the undoped crystal's own among them.", "The values without an axis are for grains of all orientations side by side. In so low a symmetry the axes are the conductivity's principal ones, which are found anew at each doping and temperature.", "While one sign of carrier conducts, the coefficient depends on how the relaxation time changes with energy, and not on its length. The second set of values has scattering in proportion to the density of states, which in doped crystals missed measurements by more, nearly always falling short, and sometimes had the wrong sign.", "Doping only moves the Fermi level in the static crystal's bands, which is crude at 10²¹ per cm³. Phonon drag and polarons are left out, and whether the crystal can be so doped or so heated isn't calculated.", "The remaining notes are on the crystal's structure and ground state.", "Without spin–orbit coupling, a narrow gap in r²SCAN+rVV10 of a compound of Sb, Te, Hg or Tl can be too wide as well as too narrow."], "caution": "Some of these results are doubtful; see the notes after them.", "structure": {"cell": {"a": 13.799, "b": 4.124, "c": 9.844, "beta": 124.41}, "sites": [["Ba", "4i", 0.0937, 0, 0.3903], ["Sb", "4i", 0.3129, 0, 0.8584], ["O", "4i", 0.3152, 0, 0.662], ["Se", "2a", 0, 0, 0], ["Se", "4i", 0.3586, 0, 0.2843]], "relaxed_in": "r²SCAN+rVV10", "starting_structure": "a guess, made by putting other elements into another crystal's structure, and relaxing or resizing it with learned potentials"}, "values": {"net_doping_per_cm3": [1e+18, 1e+19, 1e+20, 1e+21], "seebeck_coefficient_microvolt_per_K": {"300 K": [469, 278, 129, 42], "600 K": [592, 395, 213, 77], "900 K": [623, 458, 267, 102]}, "seebeck_coefficient_with_scattering_by_density_of_states_microvolt_per_K": {"300 K": [399, 206, 65, 6], "600 K": [501, 305, 132, 28], "900 K": [545, 369, 184, 50]}, "seebeck_coefficient_by_axis_microvolt_per_K": {"best conducting": {"300 K": [460, 268, 123, 41], "600 K": [583, 387, 207, 76], "900 K": [646, 452, 262, 101]}, "second": {"300 K": [495, 302, 142, 44], "600 K": [611, 414, 226, 80], "900 K": [589, 470, 277, 106]}, "third": {"300 K": [455, 264, 120, 32], "600 K": [574, 378, 198, 63], "900 K": [631, 440, 249, 89]}}, "conductivity_over_relaxation_time_1e18_per_ohm_m_s": {"300 K": [0.054, 0.54, 5.5, 47], "600 K": [0.053, 0.53, 5.3, 44], "900 K": [0.052, 0.5, 4.9, 41]}, "conductivity_over_relaxation_time_by_axis_1e18_per_ohm_m_s": {"best conducting": {"300 K": [0.098, 0.97, 9.2, 72], "600 K": [0.09, 0.89, 8.6, 69], "900 K": [0.083, 0.81, 7.8, 64]}, "second": {"300 K": [0.046, 0.48, 5.7, 57], "600 K": [0.055, 0.55, 5.8, 54], "900 K": [0.059, 0.55, 5.6, 50]}, "third": {"300 K": [0.017, 0.17, 1.5, 10], "600 K": [0.015, 0.15, 1.4, 9.7], "900 K": [0.013, 0.13, 1.2, 8.8]}}, "undoped_seebeck_coefficient_microvolt_per_K": {"600 K": -62, "900 K": -17}, "undoped_seebeck_coefficient_with_scattering_by_density_of_states_microvolt_per_K": {"600 K": 338, "900 K": 102}, "undoped_seebeck_coefficient_by_axis_microvolt_per_K": {"best conducting": {"600 K": -577, "900 K": -369}, "second": {"600 K": 920, "900 K": 694}, "third": {"600 K": 768, "900 K": 587}}, "undoped_conductivity_over_relaxation_time_1e18_per_ohm_m_s": {"600 K": 0.00022, "900 K": 0.014}, "undoped_conductivity_over_relaxation_time_by_axis_1e18_per_ohm_m_s": {"best conducting": {"600 K": 0.00043, "900 K": 0.028}, "second": {"600 K": 0.00019, "900 K": 0.012}, "third": {"600 K": 3.5e-05, "900 K": 0.0021}}, "undoped_carriers_of_each_sign_per_cm3": {"600 K": 2000000000000000.0, "900 K": 1.4e+17}, "fermi_level_below_the_valence_band_top_eV": {"300 K": [-0.07, -0.01, 0.09, 0.3], "600 K": [-0.21, -0.09, 0.05, 0.29], "900 K": [-0.37, -0.19, 0.0, 0.27]}, "conductivity_mass_in_electron_masses": {"300 K": [0.53, 0.52, 0.51, 0.6], "600 K": [0.53, 0.53, 0.54, 0.64], "900 K": [0.57, 0.57, 0.58, 0.69]}, "seebeck_mass_in_electron_masses": {"300 K": [0.83, 0.85, 1.1, 1.4], "600 K": [1.1, 1.1, 1.2, 1.3], "900 K": [1.2, 1.2, 1.2, 1.2]}, "highest_power_factor_over_relaxation_time_1e10_W_per_m_K2_s": {"300 K": 10, "600 K": 30, "900 K": 49}, "doping_at_that_power_factor_per_cm3": {"300 K": 2e+20, "600 K": 4e+20, "900 K": 5e+20}, "seebeck_coefficient_at_that_power_factor_microvolt_per_K": {"300 K": 90, "600 K": 124, "900 K": 150}, "with_a_coefficient_of_at_least_100_microvolt_per_K": {"highest_power_factor_over_relaxation_time_1e10_W_per_m_K2_s": {"300 K": 9.9}, "doping_at_that_power_factor_per_cm3": {"300 K": 2e+20}, "seebeck_coefficient_at_that_power_factor_microvolt_per_K": {"300 K": 101}}, "gap_of_these_bands_eV": 1.12}, "ground_state": {"method": "r²SCAN+rVV10", "program": "dft", "energy_above_hull_meV_per_atom": 0, "magnetic_order": "none"}, "notes_on_the_results": {"notes": ["The undoped crystal's own electrons and holes change the coefficient by 10 μV/K or more up to 10¹⁸ per cm³ at 900 K, and the second set's often at heavier doping and lower temperature too. Those values hang on the gap, and on giving electrons and holes the same relaxation time. r²SCAN usually makes a gap too narrow. HSE06 gives these bands a gap of 1.39 eV.", "The bands have a gap of 1.12 eV, against a gap of 1.19 eV without spin–orbit coupling.", "Within 0.3 eV of their top, the valence bands have maxima at the zone-boundary point k = (1, 0, 0) (one valley) and at a point near k = (0, 0.25, 0.5) (2 valleys, 0.08 eV lower). Here k is in the reciprocal axes of the conventional cell. Valleys with a barrier of under 15 meV between them count as one. Where two bands cross, the interpolation can make the crossing look like a valley.", "The sums count the calculated bands' states within 1.2 eV of the band edges, with BoltzTraP2's limit on the Fermi function's argument (fd._FD_XMAX) set to 60. For the second set, our script finds the mean squared velocity at each energy in bins of 0.005 meV, on up to eight randomly shifted k-meshes.", "BoltzTraP2 interpolated the bands from 1,099 k-points that symmetry leaves distinct, and misses further points near the edges by about 1 meV. The crystal's lattice planes lie up to 8.1 Å apart, so each k-point near a band edge was put on a line of 12 across the zone, at right angles to those planes. As a check, the sums were repeated with lines of half as many, and with a Fourier series that is smoother from one line to the next, each time with other random shifts. That changes the given tables of Seebeck coefficients and conductivities by 1% or less, with a coefficient's size taken as at least 86 μV/K and at most 500.", "The undoped values hang on the gap, and the coefficient above all on the assumption that electrons and holes have the same relaxation time. At 600 and 900 K the two sets disagree even in its sign, so the bands alone don't settle it. At 600 K they hold only for a perfect crystal, since a real one's defects can outnumber so few carriers. At 300 K so few carriers cross the gap that they aren't given.", "The highest power factor is sought among the dopings of 10¹⁷ to 10²¹ per cm³ that give the coefficient the carriers' own sign, and leave the Fermi level within 0.5 eV of the gap. At 300 K its coefficient is under 100 μV/K in size, so the carriers' own conduction of heat would leave a poor thermoelectric."]}, "run_times": {"this_property": ["r²SCAN single point, 2 runs (9 atoms): 7 s (48 k-points) and 16 s (180 k-points) on 4 vCPUs (AMD EPYC).", "r²SCAN single point with band energies, 2 runs (9 atoms, 48 k-points): 10 s (bands at 15 k-points) and 19 s (bands at 89 k-points) on 4 vCPUs (AMD EPYC).", "r²SCAN+SOC single point with band energies, 3 runs (9 atoms, 48 k-points): from 15 s (bands at 55 k-points) to 52 s (bands at 253 k-points) on 16 vCPUs (AMD EPYC), summing to 1.8 min.", "r²SCAN+SOC single point with band energies, 3 runs (9 atoms, 48 k-points, bands at 215 k-points): 82 s to 3.9 min each on 16 vCPUs (Intel Xeon), summing to 6.7 min.", "BoltzTraP2, band interpolation and Boltzmann transport, 3 runs (9 atoms, 5 bands): from 13 s (1,099 irreducible k-points) to 15 s (838 irreducible k-points) on 4 vCPUs (AMD EPYC), summing to 43 s.", "BoltzTraP2, band interpolation and search for valleys (9 atoms, 5 bands, 460 irreducible k-points): 5 s on 4 vCPUs (AMD EPYC).", "Together these used 2.4 vCPU-hours."]}}